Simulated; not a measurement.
{"series": "Wet etching by H₃PO₄, with 4 further water molecules: Si(OSiH₃)–OSiH₃, with OH or F on the centre", "what_changes": "the number of F groups on the centre", "about": "These values are gathered from the members' own records, and the series may have further members that aren't given here. A pair of members is compared in the methods that have both. The methods disagree on it if two put it in opposite orders, each by more than any stated margin, and it's otherwise too close to tell if one is within that margin. Signs are counted likewise. A percentage is null where the mean size is within the margin. Agreement between methods doesn't show that they're right.", "quantities": [{"quantity": "the free-energy barrier at 25 °C, in kJ/mol, as the largest rise from the separate reactants, their complex or an intermediate", "methods_and_checks": ["Each cluster is a free molecule, whose name gives the bond that breaks after a dash, or as atoms 1 and 2 of its SMILES, and one step's rate isn't a film's etch rate. The functionals' values are def2-TZVPD single points by PySCF 2.15.1, in SMD water unless another continuum is named, on B3LYP-D4's structures, which a learned potential proposed, and with B3LYP-D4's vibrations. Any CCSD(T) is Psi4 1.11's DLPNO, with MP2's correction to the basis limit and ωB97M-V's solvation. The separate reactants are the cluster alone, and the etchant with its waters, each at 1 mol/L but for water, which is pure. Every method's barrier is along the path whose top is the lowest found by ωB97M-V, though it may start from a minimum beside that path, and every method's highest free energy is on that same path, which needn't be the lowest by the other methods. These calculations missed their check against measurements. ωB97M-V's barriers are 13 kJ/mol (17%) off on average for molecules in water, and order 49 of 53 clearly different pairs rightly, but its differences are about as far off as the measured ones are large. Against films' etch rates it's 27 kJ/mol (30%) off for Si, Ge and their compounds, and 44 (54%) too low for metals' oxides. It orders only 24 of 35 clear pairs of films rightly, and wrongly makes nitride faster than silica in dilute HF, and Ge slower than Si in H₂O₂."], "members": [{"member": "Si(OSiH₃)(OH)₂–OSiH₃", "note": "Associative.", "ωB97M-V": 67.8, "PBE0-D3(BJ)": 67.8, "r²SCAN-D4": 66.9, "LC-ωPBE-D3(BJ)": 66.4, "ωB97M-V in C-PCM": 72.9}, {"member": "Si(OSiH₃)F₂–OSiH₃", "note": "Associative.", "ωB97M-V": 55.5, "PBE0-D3(BJ)": 56.4, "r²SCAN-D4": 52.2, "LC-ωPBE-D3(BJ)": 55.5, "ωB97M-V in C-PCM": 61.1}], "agreement": {"margin": 4.0, "all methods": {"on_each_member's_sign": {"agree": 2, "disagree": 0}, "on_each_pair's_order": {"agree": 1, "disagree": 0}}, "PBE0-D3(BJ) against ωB97M-V": {"on_each_member's_sign": {"agree": 2, "disagree": 0}, "on_each_pair's_order": {"agree": 1, "disagree": 0}, "mean_difference": 0.45, "mean_absolute_difference_as_percent_of_the_mean_size": 0.7, "mean_absolute_difference_in_changes_between_members_as_percent_of_their_mean_size": 7.3}, "r²SCAN-D4 against ωB97M-V": {"on_each_member's_sign": {"agree": 2, "disagree": 0}, "on_each_pair's_order": {"agree": 1, "disagree": 0}, "mean_difference": -2.1, "mean_absolute_difference_as_percent_of_the_mean_size": 3.4, "mean_absolute_difference_in_changes_between_members_as_percent_of_their_mean_size": 19.5}, "LC-ωPBE-D3(BJ) against ωB97M-V": {"on_each_member's_sign": {"agree": 2, "disagree": 0}, "on_each_pair's_order": {"agree": 1, "disagree": 0}, "mean_difference": -0.7, "mean_absolute_difference_as_percent_of_the_mean_size": 1.1, "mean_absolute_difference_in_changes_between_members_as_percent_of_their_mean_size": 11.4}, "ωB97M-V in C-PCM against ωB97M-V": {"on_each_member's_sign": {"agree": 2, "disagree": 0}, "on_each_pair's_order": {"agree": 1, "disagree": 0}, "mean_difference": 5.35, "mean_absolute_difference_as_percent_of_the_mean_size": 8.7, "mean_absolute_difference_in_changes_between_members_as_percent_of_their_mean_size": 4.1}}}, {"quantity": "the path's highest free energy above the separate reactants at 25 °C, in kJ/mol", "methods_and_checks": ["Each cluster is a free molecule, whose name gives the bond that breaks after a dash, or as atoms 1 and 2 of its SMILES, and one step's rate isn't a film's etch rate. The functionals' values are def2-TZVPD single points by PySCF 2.15.1, in SMD water unless another continuum is named, on B3LYP-D4's structures, which a learned potential proposed, and with B3LYP-D4's vibrations. Any CCSD(T) is Psi4 1.11's DLPNO, with MP2's correction to the basis limit and ωB97M-V's solvation. The separate reactants are the cluster alone, and the etchant with its waters, each at 1 mol/L but for water, which is pure. Every method's barrier is along the path whose top is the lowest found by ωB97M-V, though it may start from a minimum beside that path, and every method's highest free energy is on that same path, which needn't be the lowest by the other methods. These calculations missed their check against measurements. ωB97M-V's barriers are 13 kJ/mol (17%) off on average for molecules in water, and order 49 of 53 clearly different pairs rightly, but its differences are about as far off as the measured ones are large. Against films' etch rates it's 27 kJ/mol (30%) off for Si, Ge and their compounds, and 44 (54%) too low for metals' oxides. It orders only 24 of 35 clear pairs of films rightly, and wrongly makes nitride faster than silica in dilute HF, and Ge slower than Si in H₂O₂."], "members": [{"member": "Si(OSiH₃)(OH)₂–OSiH₃", "ωB97M-V": 67.8, "PBE0-D3(BJ)": 67.8, "r²SCAN-D4": 66.9, "LC-ωPBE-D3(BJ)": 66.4, "ωB97M-V in C-PCM": 72.9}, {"member": "Si(OSiH₃)F₂–OSiH₃", "ωB97M-V": 55.5, "PBE0-D3(BJ)": 56.4, "r²SCAN-D4": 52.2, "LC-ωPBE-D3(BJ)": 55.5, "ωB97M-V in C-PCM": 61.1}], "agreement": {"margin": 4.0, "all methods": {"on_each_member's_sign": {"agree": 2, "disagree": 0}, "on_each_pair's_order": {"agree": 1, "disagree": 0}}, "PBE0-D3(BJ) against ωB97M-V": {"on_each_member's_sign": {"agree": 2, "disagree": 0}, "on_each_pair's_order": {"agree": 1, "disagree": 0}, "mean_difference": 0.45, "mean_absolute_difference_as_percent_of_the_mean_size": 0.7, "mean_absolute_difference_in_changes_between_members_as_percent_of_their_mean_size": 7.3}, "r²SCAN-D4 against ωB97M-V": {"on_each_member's_sign": {"agree": 2, "disagree": 0}, "on_each_pair's_order": {"agree": 1, "disagree": 0}, "mean_difference": -2.1, "mean_absolute_difference_as_percent_of_the_mean_size": 3.4, "mean_absolute_difference_in_changes_between_members_as_percent_of_their_mean_size": 19.5}, "LC-ωPBE-D3(BJ) against ωB97M-V": {"on_each_member's_sign": {"agree": 2, "disagree": 0}, "on_each_pair's_order": {"agree": 1, "disagree": 0}, "mean_difference": -0.7, "mean_absolute_difference_as_percent_of_the_mean_size": 1.1, "mean_absolute_difference_in_changes_between_members_as_percent_of_their_mean_size": 11.4}, "ωB97M-V in C-PCM against ωB97M-V": {"on_each_member's_sign": {"agree": 2, "disagree": 0}, "on_each_pair's_order": {"agree": 1, "disagree": 0}, "mean_difference": 5.35, "mean_absolute_difference_as_percent_of_the_mean_size": 8.7, "mean_absolute_difference_in_changes_between_members_as_percent_of_their_mean_size": 4.1}}}, {"quantity": "the free energy of the whole reaction with the neutral reagent, between separate molecules with no explicit water at 25 °C, in kJ/mol", "methods_and_checks": ["Each cluster is a free molecule, whose name gives the bond that breaks after a dash, or as atoms 1 and 2 of its SMILES, and one step's rate isn't a film's etch rate. The functionals' values are def2-TZVPD single points by PySCF 2.15.1, in SMD water unless another continuum is named, on B3LYP-D4's structures, which a learned potential proposed, and with B3LYP-D4's vibrations. Any CCSD(T) is Psi4 1.11's DLPNO, with MP2's correction to the basis limit and ωB97M-V's solvation. The separate reactants are the cluster alone, and the etchant with its waters, each at 1 mol/L but for water, which is pure.", "Against eight measured equilibria, ωB97M-V's net reactions are 28 kJ/mol (109%) too favourable for the four in which HF replaces a borate's OH, and 6 (47%) off on average for the rest."], "members": [{"member": "Si(OSiH₃)(OH)₂–OSiH₃", "ωB97M-V": 14.0, "PBE0-D3(BJ)": 14.1, "r²SCAN-D4": 15.2, "LC-ωPBE-D3(BJ)": 12.8, "CCSD(T)": 15.6, "ωB97M-V in C-PCM": 17.2}, {"member": "Si(OSiH₃)F₂–OSiH₃", "ωB97M-V": 22.4, "PBE0-D3(BJ)": 22.9, "r²SCAN-D4": 22.5, "LC-ωPBE-D3(BJ)": 22.6, "CCSD(T)": 23.3, "ωB97M-V in C-PCM": 24.5}], "agreement": {"margin": 4.0, "all methods": {"on_each_member's_sign": {"agree": 2, "disagree": 0}, "on_each_pair's_order": {"agree": 1, "disagree": 0}}, "PBE0-D3(BJ) against ωB97M-V": {"on_each_member's_sign": {"agree": 2, "disagree": 0}, "on_each_pair's_order": {"agree": 1, "disagree": 0}, "mean_difference": 0.3, "mean_absolute_difference_as_percent_of_the_mean_size": 1.6, "mean_absolute_difference_in_changes_between_members_as_percent_of_their_mean_size": 4.8}, "r²SCAN-D4 against ωB97M-V": {"on_each_member's_sign": {"agree": 2, "disagree": 0}, "on_each_pair's_order": {"agree": 1, "disagree": 0}, "mean_difference": 0.65, "mean_absolute_difference_as_percent_of_the_mean_size": 3.6, "mean_absolute_difference_in_changes_between_members_as_percent_of_their_mean_size": 13.1}, "LC-ωPBE-D3(BJ) against ωB97M-V": {"on_each_member's_sign": {"agree": 2, "disagree": 0}, "on_each_pair's_order": {"agree": 1, "disagree": 0}, "mean_difference": -0.5, "mean_absolute_difference_as_percent_of_the_mean_size": 3.8, "mean_absolute_difference_in_changes_between_members_as_percent_of_their_mean_size": 16.7}, "CCSD(T) against ωB97M-V": {"on_each_member's_sign": {"agree": 2, "disagree": 0}, "on_each_pair's_order": {"agree": 1, "disagree": 0}, "mean_difference": 1.25, "mean_absolute_difference_as_percent_of_the_mean_size": 6.9, "mean_absolute_difference_in_changes_between_members_as_percent_of_their_mean_size": 8.3}, "ωB97M-V in C-PCM against ωB97M-V": {"on_each_member's_sign": {"agree": 2, "disagree": 0}, "on_each_pair's_order": {"agree": 1, "disagree": 0}, "mean_difference": 2.65, "mean_absolute_difference_as_percent_of_the_mean_size": 14.6, "mean_absolute_difference_in_changes_between_members_as_percent_of_their_mean_size": 13.1}}}]}